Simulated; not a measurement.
{"formula": "Sc2ZrO", "space_group": "Cmmm", "property": "relaxed structure and formation energy", "method": {"name": "r²SCAN", "program": "dft", "known_error": "On compounds other than oxides and halides in our tests, it missed measured formation enthalpies by 0.06 eV per atom and volumes by 1.6% on average. Its competing phases and elements may have used any of our builds. Put on one zero, their energies agreed within 0.13 meV per atom in nine of ten, but about one magnetic run in fifty ended in another state."}, "notes": ["A learned potential took the relaxation's first steps, and DFT finished it. No distortion of lower symmetry was looked for, except any that an order of spins or orbitals brings, so the crystal may be unstable against one.", "The hull is built from a list of measured and predicted phases of these elements, in the same method. Most of those were relaxed by a learned potential and then loosely by DFT, which in a few left the potential's cell as it was.", "In our tests the cohesive energies of 22 transition metals missed by 0.4 eV per atom on average, and a compound carries its elements' errors in proportion.", "The states at the Fermi level are averaged over about 0.1 eV.", "The formation energy is relative to hcp Sc (ferromagnetic in r²SCAN, unlike the real metal; the moments lower that metal by about 40 meV per Sc atom), ω-Zr (lower in r²SCAN than its usual form) and O₂ molecules."], "values": {"formation_energy_eV_per_atom": -1.573, "energy_above_hull_meV_per_atom": 40, "cohesive_energy_eV_per_atom": 5.72, "band_gap_eV": 0.0, "states_at_fermi_level_per_eV_per_atom": 0.89, "unenhanced_sommerfeld_coefficient_mJ_per_K2_per_mol_of_atoms": 2.1, "density_g_per_cm3": 4.65, "volume_Å3_per_atom": 17.62, "magnetic_order": "none", "dimensions_of_bonding": 3, "is_polar": false, "nearest_neighbours_Å": {"Sc–O": 2.17, "Zr–O": 2.42}, "neighbours": {"Sc": "2 O at 2.17 Å (95° apart), 5 Sc (2 at 2.92, 1 at 2.93 and 2 at 3.19 Å) and 6 Zr (4 at 3.25 and 2 at 3.48 Å)", "Zr": "2 O at 2.42 Å (180° apart), 2 Zr at 3.19 Å and 12 Sc (8 at 3.25 and 4 at 3.48 Å)", "O": "4 Sc at 2.17 Å and 2 Zr at 2.42 Å [OSc₄Zr₂ octahedron, angles 85 to 95°]"}, "lowest_mixture_of_other_formulas": [{"formula": "Sc2O3", "space_group": "Ia-3", "share_of_atoms": 0.417, "formation_energy_eV_per_atom": -3.857, "structure_is_from": "the Materials Project"}, {"formula": "Sc", "share_of_atoms": 0.302}, {"formula": "ScZr8", "space_group": "P6/mmm", "share_of_atoms": 0.281, "formation_energy_eV_per_atom": -0.02, "structure_is_by_analogy": true}], "energy_above_that_mixture_meV_per_atom": 40}, "structure": {"cell": {"a": 4.842, "b": 9.11, "c": 3.195}, "sites": [["Sc", "4i", 0, 0.1606, 0], ["Zr", "2c", 0.5, 0, 0.5], ["O", "2d", 0, 0, 0.5]], "relaxed_in": "r²SCAN", "before_relaxation": {"source": "a calculated one, made by putting other elements into a structure from the Materials Project or the Crystallography Open Database and relaxing it with the learned potential PET-OMat", "space_group": "Cmmm", "cell": {"a": 4.78, "b": 9.19, "c": 3.206}, "sites": [["Sc", "4i", 0, 0.1611, 0], ["Zr", "2c", 0.5, 0, 0.5], ["O", "2d", 0, 0, 0.5]]}}, "notes_on_the_results": {"notes": ["Another structure of this formula, one from Alexandria in space group P6_3/mmc, lies 6 meV per atom below the crystal. That structure has a formation energy of −1.580 eV per atom and 17.4 Å³ per atom, and is listed with 8 atoms in its primitive cell. On its own mesh of k-points, that structure's gap is zero in r²SCAN (a full calculation may find another magnetic order, and a gap that differs by about 1 eV).", "No lower state came from starting with parallel or opposed spins. The first, coarse run had moments, which died in the relaxation."]}, "run_times": {"relaxation_and_ground_state": ["r²SCAN single point, 11 runs: from 3 s (4 atoms, 120 k-points, spin-polarised) to 37 s (8 atoms, 240 k-points, spin-polarised, light settings) on 4 vCPUs, summing to 2.1 min.", "r²SCAN single point (8 atoms, 240 k-points, spin-polarised, light settings): 10 s on 16 vCPUs (Intel Xeon).", "r²SCAN relaxation, 2 runs (4 atoms, 540 k-points, spin-polarised, 5 steps): 10 to 24 s each on 4 vCPUs.", "r²SCAN relaxation (4 atoms, 3,000 k-points, 5 steps): 17 s on 16 vCPUs (AMD EPYC).", "r²SCAN single point with band energies (4 atoms, 648 k-points, bands at 486 k-points): 21 s on 4 vCPUs (Intel Xeon Platinum 8488C).", "Together these used 19 vCPU-minutes."]}}